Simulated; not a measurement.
{"formula": "AgGa(SeO4)2", "space_group": "P-3", "property": "electric field gradients and quadrupole couplings", "method": {"name": "r²SCAN", "program": "dft", "known_error": "In our tests on 74 crystals, 83 quadrupole couplings of various elements lay typically 10% from the measured ones, and within 25% four times in five, though small ones can be far off."}, "notes": ["The gradients are for atoms at rest. Vzz is the tensor's principal value of largest size. A coupling is the size of eQVzz/h, for the isotope's tabulated quadrupole moment Q (Stone, IAEA, INDC(NDS)-0833, 2021). A site's number counts its element's sites in the structure's order.", "The remaining notes are on the crystal's structure and ground state.", "r²SCAN puts Cu's and Ag's filled d levels too high, so such a compound's gap is typically 0.8 to 1.5 eV too narrow, and can close."], "structure": {"cell": {"a": 4.906, "c": 7.365}, "sites": [["Ag", "1a", 0, 0, 0], ["Ga", "1b", 0, 0, 0.5], ["Se", "2d", "1/3", "2/3", 0.2649], ["O", "2d", "1/3", "2/3", 0.0456], ["O", "6g", 0.0314, 0.3322, 0.3386]], "relaxed_in": "r²SCAN", "starting_structure": "a calculated one from the Alexandria database"}, "values": {"sites": {"Ag": {"Vzz_1e21_V_per_m2": 2.67, "asymmetry": 0.0}, "Ga": {"Vzz_1e21_V_per_m2": -1.01, "asymmetry": 0.0, "Vzz_axis": "along c", "isotope": "69Ga", "quadrupole_coupling_size_MHz": 4.17, "highest_NQR_line_MHz": 2.08}, "Se": {"Vzz_1e21_V_per_m2": -7.92, "asymmetry": 0.0}, "O1": {"Vzz_1e21_V_per_m2": 17.9, "asymmetry": 0.0, "isotope": "17O", "quadrupole_coupling_size_MHz": 11.1, "highest_NQR_line_MHz": 3.32}, "O2": {"Vzz_1e21_V_per_m2": 17.6, "asymmetry": 0.23, "isotope": "17O", "quadrupole_coupling_size_MHz": 10.9, "highest_NQR_line_MHz": 3.23}}}, "ground_state": {"method": "r²SCAN", "program": "dft", "energy_above_hull_meV_per_atom": 20, "magnetic_order": "none"}, "notes_on_the_results": {"notes": ["By Löwdin's projections, Ga's p orbital along the axis of Vzz holds 0.44 electrons, and the two across it 0.42 each on average. These counts move charge from anions to cations, so they compare only between sites with like neighbours, and to about 0.03 electron. In our tests an imbalance of under 0.2 electron followed the gradient poorly.", "The remaining notes are on the crystal's structure and ground state.", "The crystal lies 20 meV per atom above another structure of this formula, one built by analogy with a form of AgGaS₂O₈, in space group C2/m."]}, "run_times": {"this_property": ["r²SCAN single point with electric field gradients (12 atoms, 288 k-points): 14 s on 4 vCPUs (AMD EPYC).", "r²SCAN single point (12 atoms, 288 k-points): 19 s on 4 vCPUs (AMD EPYC).", "Together these used 2.2 vCPU-minutes."]}}